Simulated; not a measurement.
{"film": "amorphous In–Zn oxide (In:Zn = 5:1)", "defect": "one Cl in place of an O", "series": "Cl atoms in place of O in amorphous In–Zn oxide (In:Zn = 5:1), from site to site", "method": "Plane-wave PAW DFT in our DFT code, at the one k-point (¼, ¼, ¼) and at the film's own fixed lattice. r²SCAN found the structures, with the middle of a smooth cutoff at 330 eV in the searches and then at 540 eV. HSE06, DD-PBE0 and HISS are single points at those structures, at 510 eV. DD-PBE0 has 1/ε∞ = 0.244 of exact exchange, by the film's calculated ε∞, and HISS is a double range-separated hybrid. An even number of electrons was relaxed without spin, and then tested for a lower magnetic state in r²SCAN, but not in the hybrids. \"HSE06, relaxed\" is no single point, but has each structure converged again in HSE06. At each charge DFT relaxed starting structures about the site. Where a first round of those gave a form of the wanted sort, with an even number of electrons, a learned potential proposed more. The lowest form of that sort was taken, which needn't be the lowest in the cell. Where hops were searched, it then settled, step by step, into any lower minimum that it reaches with its charge kept, either over less than 0.2 eV or, if that minimum is no hop away, by a way no higher than its lowest hop. The film wasn't annealed about it. At +1 it's the ion Cl⁻ at the chosen O's site, or within 2.5 Å of it. At −1, r²SCAN searched for a form that traps two further electrons on metals, of which one lies within 4.2 Å of that site or of the ion. Where there is none, or the level (+1/−1) lies over the conduction edge, it's a shallow donor as far as this search shows, and any such trap is at most metastable. Its starts had the ion at or beside its site, so that form and level are for an ion that has had no time to diffuse away. Parting into a neutral vacancy and a distant ion is often lower, and is estimated apart, where both were calculated. That adds the vacancy's formation energy to that of the added ion that is its cell's lowest in r²SCAN, with no interaction or barrier. Charge 0 wasn't searched, since all three traps of one electron that we tested gave it to the band in a larger cell. A formation energy has the Fermi level at the same method's conduction edge, counts Cl from ½Cl₂ and O from ½O₂ at rest, and has Kumagai and Oba's correction for a charge's images. A level (q/q′) is the Fermi level at which those charges' lowest forms tie. Unless they say otherwise, levels are counted from the same method's conduction edge in the perfect cell, with its atoms at rest, so a positive one is in the band. The valence edge is that cell's highest filled level, and a level under it means that the holes would rather be in the band. Two charges' forms may lie at different places, and what is calculated from both then includes the energy of that move. The edges are from a 2×2×2 mesh through Γ. Electrons that spread over more than a quarter of the atoms are the band's, and give no value. Atoms' charges and spins, lengths and harmonic wavenumbers are r²SCAN's, the last with all but the defect's own atoms held. A free energy adds the ideal gases, those atoms' modes and an O₂'s spin states, less the chosen O's three modes for each O of the film that those atoms include or replace, and no other change in the film's vibrations or edges. To see whether the glass itself had relaxed, each of r²SCAN's forms was undone and relaxed, which can miss a gain. A form one hop away wasn't, and may include one. It's the end of a hop that was recorded, and others may end lower. In, Ga and Zn count as bonded to O, F or N within 2.65, 2.35 and 2.5 Å, and to Cl within 0.35 more. Two anions are bonded within 2.1 Å, or 2.3 with Cl. A metal's count of O leaves out an added O₂. Its bond to O is broken or made if it passes that length by 0.15 Å on both sides. Coordinates are in Å from the middle of the defect's anions, or from the O that has most of a lone hole, as are a form's distances to the chosen site and to other forms. The film's change leaves out any atom that is added or taken out, with its bonds.", "film's_making": "The film is modelled by 7 cubic, periodic and stoichiometric cells of 174 atoms, with no surface and no hydrogen of their own. A learned potential cooled each from a melt, at 30 K/ps from 1,900 to 700 K, at no pressure. Most compositions were cooled more slowly, but those like this one then tend to crystallise. 1 more of this film's cells was dropped for beginning to crystallise. r²SCAN relaxed the cells to zero pressure, though a cube keeps a shear stress of about 1 GPa, and aged them: it put a vacancy (neutral, and +2) or a proton at each O, or a hydride beside each metal atom, relaxed, undid that and relaxed again, and kept any form that was over 0.04 eV lower with no O–O or metal–metal bond. A wider search can still find lower ones. A sputtered or ALD film isn't made so, and its structure may differ.", "known_errors": "At 30 sites of ten such defects in three compositions, r²SCAN's search was repeated with up to twice the starts and other random shakes. Of their 55 forms, 51 kept their energy within 0.05 eV. The other four differed by 0.3 to 0.5 eV (20 to 35% of r²SCAN's mean gap), two each way, so a search can miss a lower form. The two that fell were among the five traps beside F or Cl, so the level (+1/−1) may well be too high, there by 0.15 eV. In cells four times as large, relaxed again in r²SCAN at the lower cutoff and with no new search, 55 formation energies moved by 0.13 eV, and 39 levels by 0.12 (root mean squares; both about 9% of that gap). Those of charged added O, of two holes and of two trapped electrons moved by up to 0.5. At the same structures, 16 r²SCAN levels differed in VASP by 0.04 eV, and 47 formation energies by 0.08 (root mean squares; 3 and 6% of that gap). At 15 sites this defect's formation energy at +1 was higher there, by 0.13 eV (9%) on average, for a reason that we haven't traced. From each method's conduction edge, 27 two-electron levels of added O, and of N, F or Cl in an O's place, lay on average 0.60 eV higher in r²SCAN than in the RPA with G₀W₀'s edge, and 0.42 higher in HSE06 (20 and 14% of G₀W₀'s gap). DD-PBE0's and HISS's differed from the RPA's by 2 and 4% of it (root mean squares).", "lab_check": "No energy or level of this defect in an amorphous film was compared with a measurement, so those and their trends with composition are unchecked. In crystals, the enthalpies of making ZnCl₂, GaCl₃ and InCl₃ from their metals' oxides and Cl₂, with O₂ given off, were compared with measured ones, at 298 K and with r²SCAN's harmonic modes. HSE06's were 0.06 eV off for each Cl (a root mean square; 25% of these small enthalpies), within our bar of 0.2 eV, r²SCAN's 28%, DD-PBE0's 24% and HISS's 9%. HSE06's changes between metals were off by 12% of the measured changes, within our bar of 50%. None has dispersion, which would lower these open crystals, so errors may cancel there. HSE06's gap of amorphous InGaZnO₄ is 21% under measured ones, and DD-PBE0's and HISS's are 8 to 9% over.", "cell": {"atoms": "In60 Zn12 O102", "side_Å": 13.3, "film's_density_g/cm³": 6.63}, "site": "cell 1, site 151 (In4Zn), an O that was chosen at random, apart from its cell's others", "that_O_in_the_perfect_film": {"its_metals_(and_how_many_O_each_has)": "Zn at 2.04 Å (5 O), In at 2.27 Å (6 O), In at 2.32 Å (6 O), In at 2.43 Å (6 O), In at 2.53 Å (6 O)", "Bader_charge_e": -1.31, "electron's_potential_energy_over_the_mean_at_O_eV": 0.16, "atoms_within_3.5_Å_of_it_xyz": "O 0.00 0.00 0.00; Zn 0.26 -1.99 -0.40; In 0.71 0.63 -2.07; In 1.27 -0.06 1.94; In -2.35 -0.53 -0.31; In -0.66 2.40 0.44; O 1.24 2.09 1.33; O -1.62 0.02 -2.27; O 0.75 -2.16 1.78; O 0.82 -1.51 -2.44; O -0.18 2.56 -1.64; O -2.60 1.65 -0.22; O -1.62 -2.63 -0.91; O -0.46 -0.13 3.23; O 3.13 0.13 0.92; Zn 2.84 1.86 0.12; O -2.59 -1.67 1.48"}, "cell's_gap_eV": {"r²SCAN": 0.87, "HSE06": 1.89, "DD-PBE0": 2.52, "HISS": 2.82, "HSE06, relaxed": 1.94}, "calculated_static_permittivity_in_the_correction": 15.4, "charges": [{"charge": "+1", "starting_structures": "26", "it_is": "a chloride ion", "its_anions": [{"atom": "Cl", "its_metals_(and_how_many_O_each_has)": "Zn at 2.34 Å (3 O), In at 2.60 Å (5 O), In at 2.62 Å (5 O), In at 2.83 Å (6 O), In at 2.93 Å (5 O)", "Bader_charge_e": -0.66}], "from_the_chosen_site_Å": 0.27, "film's_change": {"furthest_move": "Zn by 0.70 Å", "move_over_0.5_Å": "1 Zn, 1 In and 1 O", "bonds_broken": "1 In–O and 1 Zn–O", "bonds_made": "1 In–O"}, "atoms_within_3.5_Å_xyz": "Cl 0.00 0.00 0.00; Zn -0.04 -2.06 -1.11; In 1.49 0.19 2.12; In 0.69 0.94 -2.35; In -2.80 -0.25 -0.37; O 1.17 2.29 1.25; O -1.73 0.27 -2.30; In -0.72 2.81 0.37; O 0.98 -1.90 2.13; O 0.71 -1.24 -2.78; O -0.42 0.14 3.14; O -1.91 -2.35 -1.11; O -0.21 2.79 -1.70; O -2.64 1.93 -0.31; O -2.65 -1.49 1.38; O 3.19 0.45 0.89; Zn 2.75 2.12 0.03", "its_own_atoms'_wavenumbers_cm⁻¹": [300, 225, 159], "formation_energy_eV": {"r²SCAN": 0.85, "HSE06": 0.97, "DD-PBE0": 1.25, "HISS": 1.23, "HSE06, relaxed": 1.02}, "of_which_the_images'_correction_in_r²SCAN_eV": 0.07, "to_add_for_a_free_energy_eV": {"against": "1 bar of Cl₂ and 0.2 bar of O₂", "100 °C": -0.01}}, {"charge": "−1", "starting_structures": "43, of which 32 shared their charge with a band, or had no bond to hold it", "it_is": "a chloride ion, with two electrons trapped near it", "its_anions": [{"atom": "Cl", "its_metals_(and_how_many_O_each_has)": "Zn at 2.31 Å (3 O), In at 2.66 Å (5 O), In at 2.88 Å (5 O), In at 2.90 Å (6 O), In at 2.96 Å (3 O)", "Bader_charge_e": -0.69}], "trapped_electrons": {"of_the_highest_filled_level": "In with 3 O has 16% (and gains 0.64 e), In with 4 O has 14% (and gains 0.53 e)", "closest_of_those_metals": "In–In at 2.85 Å, against 3.64 in the perfect film"}, "from_the_chosen_site_Å": 0.2, "film's_change": {"furthest_move": "O by 2.23 Å", "move_over_0.5_Å": "2 O, 4 In and 1 Zn", "bonds_broken": "5 In–O and 2 Zn–O", "bonds_made": "3 In–O"}, "atoms_within_3.5_Å_xyz": "Cl 0.00 0.00 0.00; Zn 0.05 -2.04 -1.09; In 1.46 0.14 2.22; In -0.75 2.73 0.50; In -2.87 -0.34 -0.13; O 1.18 2.27 1.40; In 1.27 1.64 -2.11; O -0.52 2.58 -1.60; O -2.24 -0.08 -2.18; O 0.98 -1.93 2.26; O -1.80 -2.48 -0.93; O -2.69 1.82 -0.09; O 0.80 -1.42 -2.82; O 3.16 0.41 0.97; O -0.38 0.09 3.33; O -2.63 -1.58 1.58", "its_own_atoms'_wavenumbers_cm⁻¹": [271, 210, 122], "trapped_electrons'_Kohn–Sham_level_from_the_conduction_edge_eV": {"r²SCAN": -0.44, "HSE06": -1.03, "DD-PBE0": -1.65, "HISS": -1.61, "HSE06, relaxed": -1.06}, "formation_energy_eV": {"r²SCAN": 3.5, "HSE06": 3.26, "DD-PBE0": 2.98, "HISS": 2.9, "HSE06, relaxed": 3.24}, "of_which_the_images'_correction_in_r²SCAN_eV": 0.05, "to_add_for_a_free_energy_eV": {"against": "1 bar of Cl₂ and 0.2 bar of O₂"}}], "between_the_charges'_forms_in_r²SCAN_Å": {"+1 and −1": 0.2}, "levels_from_the_conduction_edge_eV": {"(+1/−1)": {"r²SCAN": 1.32, "HSE06": 1.15, "DD-PBE0": 0.86, "HISS": 0.83, "HSE06, relaxed": 1.11}}, "stablest_of_these_charges_at_the_conduction_edge,_before_any_hop": {"r²SCAN": "+1", "HSE06": "+1", "DD-PBE0": "+1", "HISS": "+1", "HSE06, relaxed": "+1"}, "those_methods_agree_on_it": true, "formation_energy_of_this_site's_bare_vacancy,_before_any_settling_elsewhere,_by_charge_eV": {"+2": {"r²SCAN": 2.32, "HSE06": 2.35, "DD-PBE0": 2.93, "HISS": 3.36, "HSE06, relaxed": 2.43}}, "energy_of_filling_it_from_½Cl₂,_with_electrons_at_the_conduction_edge_eV": {"from charge +2 to +1": {"r²SCAN": -1.46, "HSE06": -1.38, "DD-PBE0": -1.67, "HISS": -2.13, "HSE06, relaxed": -1.41}}, "notes": ["At charge −1, in r²SCAN, the highest filled level lies within 0.55 eV of the conduction edge, so in a larger cell the band may take its electrons.", "In r²SCAN, HSE06, DD-PBE0, HISS and relaxed HSE06 it's a shallow donor here, unless the ion can leave its site behind, and this form at −1 is at most metastable."], "note_on_the_runs": "A run of rough relaxations has up to four, with the time of all and the steps of the longest.", "run_times": ["rough r²SCAN relaxations of a search, in our DFT code, 30 runs (174 atoms): 88 to 2,471 s each on 4 vCPUs (AMD EPYC, Intel Xeon).", "relaxations with a learned potential, and not DFT (174 atoms): 9 s on one shared H100.", "r²SCAN relaxation and single point, in our DFT code, 4 runs (174 atoms): 321 to 418 s each on 8 vCPUs (Intel Xeon).", "single points in HSE06, DD-PBE0, HISS, with the search for lower states, in our DFT code (174 atoms): 970 s on 16 vCPUs (AMD EPYC).", "HSE06 relaxation and single point, in our DFT code, 2 runs (174 atoms): 22 to 26 s each on one H100.", "r²SCAN force constants by finite differences, in our DFT code, 3 runs (174 atoms): 276 to 842 s each on 8 vCPUs (AMD EPYC, Intel Xeon).", "single points in HSE06, DD-PBE0, HISS, with the search for lower states, in our DFT code (174 atoms): 44 s on one H100.", "the molecule Cl₂ in each method, with its modes, in our DFT code (2 atoms): 284 s on 8 vCPUs (AMD EPYC 9755).", "the molecule O₂ in each method, in our DFT code (2 atoms): 76 s on one H200.", "rough r²SCAN relaxations of a search, in our DFT code (174 atoms): 17 s on one H200.", "r²SCAN relaxation and single point, in our DFT code (174 atoms): 19 s on one H200.", "single points in HSE06, DD-PBE0, HISS, with the search for lower states, in our DFT code (174 atoms): 64 s on one H200.", "HSE06 relaxation and single point, in our DFT code (174 atoms): 21 s on one H200.", "single points in r²SCAN, HSE06, DD-PBE0, HISS, with the search for lower states, in our DFT code (174 atoms): 143 s on one H200.", "single points in HSE06, with the search for lower states, in our DFT code (174 atoms): 45 s on one H200."]}